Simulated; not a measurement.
{"film": "amorphous In–Ga oxide (In:Ga = 3:1)", "defect": "one added H", "series": "Added H atoms in amorphous In–Ga oxide (In:Ga = 3:1), from site to site", "method": "Plane-wave PAW DFT in our DFT code, at the one k-point (¼, ¼, ¼) and at the film's own fixed lattice. r²SCAN found the structures, with the middle of a smooth cutoff at 330 eV in the searches and then at 540 eV. HSE06, DD-PBE0 and HISS are single points at those structures, at 510 eV. DD-PBE0 has 1/ε∞ = 0.255 of exact exchange, by the film's calculated ε∞, and HISS is a double range-separated hybrid. An even number of electrons was relaxed without spin, and then tested for a lower magnetic state in r²SCAN, but in the hybrids only at saddles with a narrow gap. \"HSE06, relaxed\" is no single point, but has each structure converged again in HSE06. At each charge DFT relaxed starting structures about the site, and for a full shell that stayed there a learned potential proposed more. The lowest form at the site was taken, which needn't be the lowest in the cell. Where hops were searched, it then settled, step by step, into any lower minimum that it reaches with its electrons kept, either over less than 0.2 eV or, if that minimum is no hop away, by a way no higher than its lowest hop. Values are for the settled form unless they say otherwise. H was searched throughout one sphere, of radius 3.5 Å about an O, so its forms lie at different places. At +1 it's a hydroxyl. At −1 it was searched as H⁻ on metal, and separately as a hydroxyl beside two electrons that metals trap within 4.2 Å of the H, and a level takes the lower of those in each method unless it says otherwise. That second search mostly began by drawing two metals together as the O between them made way. It had no learned potential, hops or settling, so how fast its form arises is unknown, and charge 0 wasn't started from it. A hop moves an O or H by over 1.5 Å to another site, or changes what an H is bonded to. It keeps any trapped electrons at every minimum and saddle on its way, and in r²SCAN has a barrier back of at least 0.15 eV. Its barrier is r²SCAN's highest saddle over the start, with no zero-point energy or correction for images. Where it has several, those within 0.1 eV of that one were tested too, and some lower ones, as where its prefactor is large. Its rate adds the waiting time over any of them that lengthens the wait by a quarter or more in some method. An untested one may still be the slowest. A rate is along that one way, and counts no time in any minimum but the start. A hop's end may fall further. A single hop may be undone, so these aren't the activation energies of diffusion. Climbing-image nudged elastic bands (NEBs) ran towards the likeliest neighbouring minima. A saddle was sought at each hump, and any that converged was relaxed down both sides, until saddles, or NEBs with no hump, joined the two ends, or a few rounds had run. The lowest hops found are given, with each sort of end in turn. Rates are from harmonic transition-state theory with quantum modes and no thermal expansion, times Skodje and Truhlar's tunnelling factor for a parabolic barrier. A prefactor is one saddle's rate divided by exp(−barrier/kT), so it includes the zero-point energy, which the barrier leaves out. Every method's rate has r²SCAN's prefactor, in which any other mode within 15 cm⁻¹ of zero counts as 15. The modes are the whole cell's, at the lower cutoff. Structures and charges are r²SCAN's. In, Ga and Zn count as bonded to O within 2.65, 2.35 and 2.5 Å, and to H within 2.45, 2.2 and 2.25. A bond to O is broken or made if it passes that by 0.15 Å on both sides. Coordinates are in Å from the O, the vacant site, the H or the middle of two H.", "film's_making": "The film is modelled by 8 cubic, periodic and stoichiometric cells of 180 atoms, with no surface and no hydrogen of their own. A learned potential cooled each from a melt, at 10 K/ps from 1,900 to 700 K, at no pressure. r²SCAN relaxed the cells to zero pressure, though a cube keeps a shear stress of about 1 GPa, and aged them: it put a vacancy (neutral, and +2) or a proton at each O, or a hydride beside each metal atom, relaxed, undid that and relaxed again, and kept any form that was over 0.04 eV lower with no O–O or metal–metal bond. A wider search can still find lower ones. A sputtered or ALD film isn't made so, and its structure may differ.", "known_errors": "At 34 sites r²SCAN's search was repeated with twice the effort and another seed. Of their 50 lowest barriers, 37 stayed within 0.05 eV. The rest moved by a median of 24%, and three several-fold, mostly as the defect began in another form. At the full cutoff and with opposite finite differences, 12 hops' r²SCAN prefactors moved by 0.08 of a decade (root mean square; 20%), but the harmonic approximation itself wasn't tested. Converged again in cells eight times as large, in r²SCAN at the lower cutoff, 61 barriers moved by 0.10 eV (root mean square; 12% of their mean), and most where the defect rearranges the film widely. Nine more had saddles whose filled level lay over r²SCAN's conduction edge or within 0.3 eV of it, and at least four of those ionised. Even with their electrons kept at the defect, the nine fell by 25% on average (17% in HSE06 at those structures), and two by over 75%. At the same structures, 31 r²SCAN barriers differed in VASP by 0.05 eV (root mean square; 6%). Against the RPA at the same structures, 36 barriers of defects with H were on average 12% lower in r²SCAN, and 7 to 8% in HSE06 and DD-PBE0, while HISS's scattered by 12%. For 24 of bare vacancies, the root mean square difference was 5% in HSE06 and DD-PBE0, 10% in r²SCAN and 14% in HISS. ", "lab_check": "We found no measurement of single hops in a film, or of H⁻'s, so only H⁺'s long-range diffusion was tested. For H⁺ in crystalline In₂O₃, HSE06's diffusivity at 450 °C was 6 times the measured one, within our bar of 30 times, but its activation energy was 44% (0.21 eV) too high, which misses our bar of 25%. In amorphous InGaZnO₄, HSE06's diffusivity (a geometric mean of eight cells) was off from four measured ones by a factor of 12 (from the logarithms' root mean square), within the bar of 30, being about 12 times too low at 100 °C and 19 times too high at 400. Its activation energy was 54% (0.44 eV) over the slope through those four, which misses the bar of 25%, and the other methods' were 46 to 68% over. The search was widened after the first comparison, in which HSE06 had a factor of 14 and 61%. The four are from one study, by way of a later paper's figure, of films rich in H whose ratio we took to be 1:1:1, and don't lie on one line: deuterium's slope up to 200 °C is 0.89 eV, and H's from 300 °C is 1.29. In crystalline ZnO, where we set no bar as measured slopes disagree, HSE06's diffusivity at 300 °C was about 85 times two measured ones, which traps may lower. Models of films' anneals and transistors' drift that were built on like calculations have missed their tests against measurements.", "cell": {"atoms": "In54 Ga18 O108", "side_Å": 13.36, "film's_density_g/cm³": 6.51}, "site": "cell 2, site 76, an O that was chosen at random, apart from its cell's others", "note_on_the_runs": "A run of rough relaxations has up to four, with the time of all and the steps of the longest.", "run_times": ["rough r²SCAN relaxations of a search, in our DFT code, 17 runs (181 atoms): 103 to 659 s each on 8 vCPUs (AMD EPYC, Intel Xeon).", "rough r²SCAN bands, with their saddles and descents, in our DFT code, 64 runs (181 atoms): 216 to 4,516 s each on 8 vCPUs (AMD EPYC, Intel Xeon).", "rough r²SCAN relaxations of a search, in our DFT code, 4 runs (181 atoms): 363 to 1,384 s each on 4 vCPUs (AMD EPYC, Intel Xeon).", "rough r²SCAN bands, with their saddles and descents, in our DFT code, 17 runs (181 atoms): 212 to 6,843 s each on 4 vCPUs (AMD EPYC, Intel Xeon).", "r²SCAN saddle search and single point, in our DFT code, 6 runs (181 atoms): 262 to 611 s each on 8 vCPUs (AMD EPYC, Intel Xeon).", "single points in HSE06, DD-PBE0, HISS, with the search for lower states, in our DFT code, 10 runs (181 atoms): 42 to 87 s each on one H100.", "HSE06 saddle search and single point, in our DFT code, 5 runs (181 atoms): 34 to 92 s each on one H100.", "r²SCAN relaxation and single point, in our DFT code, 5 runs (181 atoms): 186 to 768 s each on 8 vCPUs (AMD EPYC, Intel Xeon).", "HSE06 relaxation and single point, in our DFT code, 5 runs (181 atoms): 27 to 41 s each on one H100.", "the whole cell's rough r²SCAN force constants, by finite differences, in our DFT code, 8 runs (181 atoms): 216 to 320 s each on one H100.", "single points in r²SCAN, HSE06, DD-PBE0, HISS, with the search for lower states, in our DFT code, 2 runs (181 atoms): 42 to 50 s each on one H100."]}